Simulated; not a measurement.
{"material": "amorphous SiO₂/largely crystalline HfO₂ with an oxide layer of 50% Sm and 50% Te", "family": "dipole layers between amorphous silica and largely crystalline hafnia", "design": {"dopant": "Sm", "codopant": "Te", "share": 50}, "added_cations_1e14_per_cm2": {"Sm": 3.63, "Te": 3.63}, "method": "Learned potentials made this structure. NEP89 quenched the two films, and PET-MAD relaxed them, and then, with every mass set to 25 u, melted the middle of the stack at 5000 K, held it at 3200 K for 4.5 ps, cooled it to 1400 K in 9 ps and then to 100 K, and relaxed it. r²SCAN in our DFT code at 500 eV (PAW, Γ point, dipole correction) then relaxed it for up to 12 steps, towards 0.12 eV/Å. Atoms tagged 0 stayed where the potentials put them, and those tagged 2 moved as one body. The undoped stacks' and crystalline oxides' values were calculated beforehand in our DFT code, with the same PAW files. A threshold shift is the vacuum step of a blank, which is the same stack with a layer of HfO₂, less this stack's. The learned potential is poor for open 4f shells, so it melted Y in place of Sm, and only the DFT relaxation tells the two apart. There Sm is trivalent, with its 4f electrons held in the core, so their levels are left out of the gap.", "check_against_measurements": "This method missed its check: for six elements, differences between mean shifts were 0.32 V off, where 0.25 was allowed and predicting no change gives 0.44. That supports a large change's direction, and not its size. The other quantities are unchecked. No measured shift was compared for Sm. No measured shift was compared for Te.", "limits": "There is no silicon channel, gate metal or fixed charge, and the layer was put at the interface by hand. The potentials have no explicit long-range electrostatics. PET-MAD's energies favour large dipoles more than r²SCAN's do, so it probably exaggerates differences between layers. The slab's free faces can set its gap. The melt's height is fixed by an assumed volume for each oxide, which the added thickness mostly repeats.", "note": "This is one small glass. Its step scatters from glass to glass by 0.6 to 1.2 V, depending on the layer, so only the mean of many is a prediction. A state's shares are as our DFT code divides it among the atoms, and another division would give other shares.", "caution": "Some of these results are doubtful; see the notes after them.", "zero_of_the_shifts": "The blank only adds HfO₂ to HfO₂, which should shift nothing, yet its vacuum step lies 0.26 ± 0.05 V from that of the stack with no layer, for an unknown cause. So the zero of these shifts is unsure by about that much, and those from the blank were mostly more negative than the measured ones.", "threshold_shift_of_all_cells_V": {"mean": -0.492, "standard_error": 0.078, "cells": 128, "mean_from_the_stack_with_no_layer": -0.228}, "r2SCAN": {"vacuum_step_hafnia_less_silica_eV": -0.881, "slab_gap_eV": 3.314, "highest_filled_state_shares": {"Si": 0.0, "O": 0.74, "Hf": 0.04, "Te": 0.22, "Sm": 0.0}, "lowest_empty_state_shares": {"Si": 0.04, "O": 0.44, "Hf": 0.01, "Te": 0.5, "Sm": 0.02}, "threshold_shift_V": -1.141, "largest_force_left_eV_per_angstrom": 0.113, "dopants": {"Sm": {"effective_coordination_number": 4.96, "oxygen_bond_angstrom": 2.313, "share_of_its_oxygens_on_Si": 0.64, "share_of_its_oxygens_on_Hf": 0.29}, "Te": {"effective_coordination_number": 3.69, "oxygen_bond_angstrom": 1.945, "share_of_its_oxygens_on_Si": 0.2, "share_of_its_oxygens_on_Hf": 0.67}}, "Si_O_Si_bridges": 40, "oxygens_on_one_Si": 16, "O_O_bonds": 0}, "structure_from_the_learned_potentials": {"cell_angstrom": [10.5, 10.5, 30.0], "elements": "Si O Si O Si O Si Si O O O Si O Si O O O Si O O O O Si O Si O O O O Si O O O O O O Si Si Si Si Si O O O O O Si O O O O O O O O O Si O O O Si Si O O O Si O Si O O Si Si O O Hf Hf O O Hf O Hf O O O O Hf Hf O Hf O Hf O O Hf O O O O O Hf O Hf O O O O Hf O O O O Hf O O Hf O O Hf Hf O O Hf O Hf Hf O Hf O O O Hf O O O Hf O O O O O O Hf Hf O O O O Te Sm O Sm O O O Sm O Te O O O O O O Sm Te Te", "tags": "0101000011111101111111011001100100101110100001111000001000010100110100101212211221211221122211122111212111112212111122111222121212212212221212221111111111111111111111", "positions_angstrom": [[3.743, 9.258, 7.377], [5.6, 3.196, 10.885], [0.996, 9.025, 6.535], [3.682, 1.342, 10.868], [5.669, 6.847, 7.543], [3.729, 0.395, 7.59], [1.188, 6.043, 6.216], [9.689, 3.949, 5.984], [9.628, 7.808, 16.104], [2.701, 7.14, 12.698], [7.026, 6.746, 15.673], [8.685, 1.528, 9.422], [1.489, 7.314, 10.258], [1.402, 3.775, 10.921], [6.398, 7.084, 8.968], [8.12, 6.722, 13.291], [7.282, 2.064, 18.577], [6.792, 7.117, 14.13], [0.331, 4.442, 9.895], [6.555, 0.935, 13.458], [7.669, 3.233, 12.348], [0.869, 2.418, 11.534], [3.985, 4.706, 6.337], [10.434, 10.394, 16.274], [3.285, 10.402, 11.503], [5.349, 4.508, 5.412], [6.988, 3.467, 7.245], [8.789, 0.601, 10.736], [4.649, 9.591, 11.599], [10.188, 5.199, 8.65], [9.614, 4.097, 7.612], [2.491, 0.616, 15.677], [8.946, 6.193, 8.935], [3.477, 3.138, 6.576], [1.556, 5.054, 11.966], [4.702, 2.614, 8.657], [7.177, 3.651, 10.902], [8.982, 7.705, 12.336], [4.214, 2.707, 10.196], [4.295, 1.884, 7.273], [7.579, 2.229, 13.614], [2.595, 9.152, 6.228], [4.532, 5.652, 7.588], [8.241, 4.316, 5.279], [0.747, 9.041, 8.146], [2.937, 3.712, 10.311], [1.413, 6.662, 11.752], [8.069, 7.715, 10.912], [10.458, 7.077, 12.272], [8.18, 1.117, 6.241], [0.695, 7.567, 5.869], [9.844, 1.242, 8.25], [0.072, 10.287, 6.047], [0.232, 5.026, 5.398], [1.935, 9.85, 10.624], [2.716, 5.594, 5.812], [6.854, 4.629, 6.094], [5.634, 1.477, 6.46], [7.288, 1.22, 8.652], [8.321, 3.066, 9.89], [9.772, 1.103, 6.599], [0.323, 8.843, 16.017], [5.046, 8.304, 7.04], [3.22, 8.6, 8.77], [7.172, 5.25, 10.678], [7.648, 6.533, 9.845], [6.85, 6.189, 6.604], [1.763, 8.71, 9.439], [0.929, 5.877, 7.827], [10.278, 2.436, 5.8], [2.545, 9.957, 14.536], [7.044, 1.832, 7.156], [1.291, 3.789, 19.992], [3.033, 3.09, 22.708], [5.403, 8.337, 19.275], [1.784, 6.582, 24.294], [5.887, 4.836, 24.718], [7.047, 4.995, 20.753], [2.711, 10.135, 20.629], [0.637, 4.833, 24.721], [1.784, 3.084, 24.294], [4.205, 1.124, 21.011], [8.282, 3.083, 22.709], [5.298, 3.135, 19.855], [1.271, 6.448, 19.325], [9.696, 8.332, 23.19], [7.034, 3.084, 24.295], [7.749, 9.787, 16.456], [0.303, 1.878, 19.936], [0.64, 8.333, 24.715], [4.446, 8.336, 23.19], [5.561, 10.086, 22.905], [3.748, 4.9, 21.035], [1.954, 0.561, 17.624], [5.675, 1.576, 16.498], [0.639, 1.334, 24.717], [8.281, 6.587, 22.708], [9.374, 1.113, 21.08], [5.488, 6.306, 13.487], [7.81, 7.841, 17.125], [3.08, 4.838, 24.667], [7.994, 6.702, 20.49], [0.31, 6.581, 22.905], [3.848, 9.108, 14.95], [4.179, 8.368, 21.009], [1.039, 10.335, 19.405], [7.989, 10.012, 20.614], [9.444, 8.389, 21.027], [0.312, 3.084, 22.904], [3.031, 10.084, 22.707], [1.387, 8.622, 17.291], [9.697, 4.832, 23.191], [1.658, 8.359, 20.832], [1.799, 1.472, 21.162], [8.946, 0.696, 17.299], [6.568, 9.985, 19.072], [8.331, 1.338, 24.666], [1.783, 10.083, 24.292], [0.206, 8.385, 19.405], [0.216, 1.696, 17.939], [6.724, 1.186, 20.864], [9.697, 1.335, 23.191], [5.889, 1.334, 24.72], [7.033, 6.585, 24.293], [3.232, 2.982, 20.519], [3.081, 8.334, 24.665], [2.932, 6.697, 20.549], [3.081, 1.336, 24.66], [9.114, 9.791, 18.852], [8.328, 4.836, 24.663], [4.446, 4.836, 23.191], [9.76, 5.482, 20.868], [8.332, 8.335, 24.667], [8.281, 10.086, 22.709], [7.469, 3.122, 20.607], [5.56, 3.085, 22.906], [3.032, 6.585, 22.708], [5.89, 8.337, 24.717], [9.057, 1.615, 13.755], [0.308, 10.083, 22.905], [8.491, 2.41, 16.381], [4.449, 1.334, 23.189], [7.035, 10.085, 24.296], [5.56, 6.586, 22.903], [3.3, 6.128, 15.338], [6.814, 3.27, 14.655], [1.23, 8.945, 14.645], [10.456, 4.965, 19.172], [5.812, 10.123, 15.437], [9.258, 3.302, 19.703], [6.827, 9.88, 11.984], [5.5, 8.531, 17.109], [6.836, 8.32, 20.913], [9.022, 9.263, 12.673], [10.324, 0.7, 12.37], [6.815, 7.001, 18.745], [3.7, 5.708, 13.595], [6.502, 8.682, 13.837], [3.929, 6.925, 18.818], [2.488, 0.06, 12.99], [2.819, 1.982, 18.694], [3.52, 9.781, 18.719], [9.242, 7.022, 18.724], [3.483, 7.764, 16.832], [5.525, 1.264, 19.219], [6.765, 3.118, 16.584]]}, "structure_after_r2SCAN": {"cell_angstrom": [10.5, 10.5, 30.0], "elements": "Si O Si O Si O Si Si O O O Si O Si O O O Si O O O O Si O Si O O O O Si O O O O O O Si Si Si Si Si O O O O O Si O O O O O O O O O Si O O O Si Si O O O Si O Si O O Si Si O O Hf Hf O O Hf O Hf O O O O Hf Hf O Hf O Hf O O Hf O O O O O Hf O Hf O O O O Hf O O O O Hf O O Hf O O Hf Hf O O Hf O Hf Hf O Hf O O O Hf O O O Hf O O O O O O Hf Hf O O O O Te Sm O Sm O O O Sm O Te O O O O O O Sm Te Te", "tags": "0101000011111101111111011001100100101110100001111000001000010100110100101212211221211221122211122111212111112212111122111222121212212212221212221111111111111111111111", "positions_angstrom": [[3.743, 9.258, 7.377], [5.638, 3.294, 10.85], [0.996, 9.025, 6.535], [3.697, 1.474, 10.87], [5.669, 6.847, 7.543], [3.729, 0.395, 7.59], [1.188, 6.043, 6.216], [9.689, 3.949, 5.984], [9.52, 8.33, 16.042], [2.651, 7.305, 12.745], [6.966, 7.132, 15.72], [8.686, 1.607, 9.403], [1.438, 7.434, 10.299], [1.458, 3.901, 10.934], [6.398, 7.084, 8.968], [8.034, 6.959, 13.312], [7.259, 2.645, 18.517], [6.746, 7.461, 14.162], [0.346, 4.469, 9.897], [6.466, 1.287, 13.408], [7.794, 3.362, 12.253], [0.961, 2.568, 11.614], [3.985, 4.706, 6.337], [10.422, 10.896, 16.171], [3.284, 10.528, 11.457], [5.349, 4.508, 5.412], [6.988, 3.467, 7.245], [8.818, 0.77, 10.762], [4.625, 9.69, 11.54], [10.188, 5.199, 8.65], [9.614, 4.097, 7.612], [2.668, 0.852, 15.633], [8.946, 6.193, 8.935], [3.477, 3.138, 6.576], [1.591, 5.196, 11.944], [4.702, 2.614, 8.657], [7.206, 3.762, 10.843], [8.968, 7.839, 12.331], [4.235, 2.817, 10.186], [4.295, 1.884, 7.273], [7.559, 2.506, 13.598], [2.595, 9.152, 6.228], [4.532, 5.652, 7.588], [8.241, 4.316, 5.279], [0.747, 9.041, 8.146], [2.977, 3.839, 10.285], [1.386, 6.795, 11.795], [8.137, 7.807, 10.863], [10.427, 7.16, 12.339], [8.18, 1.117, 6.241], [0.695, 7.567, 5.869], [9.844, 1.242, 8.25], [0.072, 10.287, 6.047], [0.232, 5.026, 5.398], [1.962, 9.973, 10.563], [2.716, 5.594, 5.812], [6.854, 4.629, 6.094], [5.634, 1.477, 6.46], [7.288, 1.22, 8.652], [8.295, 3.162, 9.782], [9.772, 1.103, 6.599], [0.248, 9.323, 15.984], [5.046, 8.304, 7.04], [3.22, 8.6, 8.77], [7.189, 5.359, 10.707], [7.677, 6.609, 9.845], [6.85, 6.189, 6.604], [1.769, 8.778, 9.443], [0.929, 5.877, 7.827], [10.278, 2.436, 5.8], [2.564, 10.188, 14.483], [7.044, 1.832, 7.156], [1.265, 4.346, 19.892], [2.992, 3.674, 22.667], [5.363, 8.899, 19.261], [1.743, 7.166, 24.254], [5.846, 5.42, 24.678], [7.057, 5.551, 20.743], [2.68, 10.699, 20.6], [0.596, 5.416, 24.68], [1.744, 3.668, 24.254], [4.178, 1.697, 20.956], [8.241, 3.667, 22.668], [5.274, 3.707, 19.816], [1.263, 7.011, 19.256], [9.655, 8.916, 23.15], [6.993, 3.668, 24.254], [7.676, 10.311, 16.443], [0.271, 2.42, 19.842], [0.599, 8.916, 24.674], [4.406, 8.92, 23.149], [5.52, 10.67, 22.864], [3.677, 5.46, 21.001], [1.995, 1.054, 17.586], [5.677, 2.159, 16.409], [0.598, 1.918, 24.677], [8.24, 7.171, 22.667], [9.339, 1.708, 21.022], [5.43, 6.673, 13.524], [7.734, 8.358, 17.1], [3.039, 5.422, 24.626], [7.966, 7.279, 20.461], [0.269, 7.164, 22.864], [3.806, 9.241, 14.818], [4.124, 8.956, 20.981], [1.028, 10.888, 19.342], [7.957, 10.591, 20.57], [9.403, 8.976, 20.984], [0.271, 3.668, 22.864], [2.99, 10.667, 22.666], [1.29, 9.086, 17.261], [9.656, 5.416, 23.151], [1.604, 8.928, 20.807], [1.76, 2.052, 21.091], [8.938, 1.223, 17.201], [6.519, 10.559, 19.041], [8.29, 1.922, 24.625], [1.742, 10.666, 24.251], [0.176, 8.953, 19.366], [0.206, 2.2, 17.848], [6.699, 1.766, 20.824], [9.656, 1.919, 23.15], [5.848, 1.918, 24.679], [6.992, 7.169, 24.253], [3.196, 3.551, 20.464], [3.04, 8.918, 24.624], [2.879, 7.266, 20.543], [3.04, 1.92, 24.619], [9.093, 10.406, 18.811], [8.287, 5.419, 24.622], [4.406, 5.42, 23.15], [9.763, 6.085, 20.791], [8.291, 8.919, 24.626], [8.24, 10.67, 22.668], [7.474, 3.687, 20.559], [5.52, 3.669, 22.865], [2.991, 7.169, 22.667], [5.849, 8.921, 24.677], [8.98, 1.804, 13.872], [0.267, 10.667, 22.864], [8.506, 2.98, 16.341], [4.408, 1.918, 23.148], [6.994, 10.669, 24.255], [5.519, 7.17, 22.863], [3.297, 6.28, 15.357], [6.853, 3.675, 14.537], [1.145, 9.346, 14.594], [10.438, 5.53, 19.109], [5.657, 10.598, 15.409], [9.255, 3.892, 19.643], [6.831, 10.153, 11.916], [5.432, 8.994, 17.106], [6.799, 8.896, 20.885], [9.031, 9.399, 12.635], [10.371, 0.843, 12.517], [6.771, 7.541, 18.746], [3.719, 5.92, 13.62], [6.518, 9.031, 13.867], [3.951, 7.418, 18.876], [2.513, 0.265, 12.937], [2.783, 2.519, 18.623], [3.466, 10.314, 18.677], [9.195, 7.634, 18.676], [3.396, 8.037, 16.813], [5.518, 1.857, 19.176], [6.778, 3.662, 16.468]]}, "notes_on_the_results": {"known_limit": "Where our DFT code holds a lanthanide's 4f shell in the core, it uses pslibrary's PAW files with an added f projector. That projector was set by agreement with VASP, so a repeat in VASP isn't wholly independent. "}, "run_times": ["melt and quench of 2 cells with the learned potential PET-MAD, 64 runs (166 atoms): 2,149 to 7,914 s each on 4 vCPUs (AMD EPYC, Intel Xeon).", "r²SCAN relaxation in our DFT code, 128 runs (166 atoms): 129 to 959 s each on 16 vCPUs (AMD EPYC, Intel Xeon).", "HSE06 single point in our DFT code, 4 runs (166 atoms): 522 to 1,186 s each on 16 vCPUs (AMD EPYC, Intel Xeon)."]}